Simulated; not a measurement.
{"formula": "Zr3Co", "space_group": "Pnma", "property": "relaxed structure and formation energy", "method": {"name": "r²SCAN", "program": "dft", "known_error": "On alloys and other crystals with few anions or none in our tests, it missed measured formation enthalpies by 0.05 eV per atom and volumes by 1.5% on average. Its competing phases and elements may have used any of our builds. Put on one zero, their energies agreed within 0.13 meV per atom in nine of ten, but about one magnetic run in fifty ended in another state."}, "notes": ["A learned potential took the relaxation's first steps, and DFT finished it. No distortion of lower symmetry was looked for, except any that an order of spins or orbitals brings, so the crystal may be unstable against one.", "The hull is built from a list of measured and predicted phases of these elements, in the same method. Most of those were relaxed by a learned potential and then loosely by DFT, which in a few left the potential's cell as it was.", "In our tests the cohesive energies of 22 transition metals missed by 0.4 eV per atom on average, and a compound carries its elements' errors in proportion.", "The states at the Fermi level are averaged over about 0.1 eV.", "A label such as Zr1 counts that element's sites, in the structure's order.", "The formation energy is relative to ω-Zr (lower in r²SCAN than its usual form) and ferromagnetic fcc Co (lower in r²SCAN than its usual form).", "r²SCAN puts the magnetic metals Cr, Fe and Co too low in energy beside many of their compounds, so one that has been made can seem unstable, most of all where that element is among its competing phases. In our tests, the formation energies of CoSb, Co₂P, Zr₂Co, HfCo₂, FeGe, FeSi and Cr₃Si lay about 0.1 to 0.2 eV per atom above measured ones, but those of Pt's alloys with Cr or Fe (CrPt₃, FePt, FePt₃ and Fe₃Pt) lay about as far below."], "structure": {"cell": {"a": 6.146, "b": 9.139, "c": 5.735}, "sites": [["Zr", "4c", 0.036, 0.25, 0.1557], ["Zr", "8d", 0.1809, 0.0636, 0.6684], ["Co", "4c", 0.385, 0.25, 0.9222]], "relaxed_in": "r²SCAN", "before_relaxation": {"source": "a calculated one from the Alexandria database", "space_group": "Pnma", "cell": {"a": 6.161, "b": 9.121, "c": 5.745}, "sites": [["Zr", "4c", 0.0359, 0.25, 0.1577], ["Zr", "8d", 0.191, 0.061, 0.6576], ["Co", "4c", 0.3883, 0.25, 0.9146]]}}, "values": {"formation_energy_eV_per_atom": -0.118, "energy_above_hull_meV_per_atom": 41, "cohesive_energy_eV_per_atom": 5.57, "band_gap_eV": 0.0, "states_at_fermi_level_per_eV_per_atom": 1.21, "unenhanced_sommerfeld_coefficient_mJ_per_K2_per_mol_of_atoms": 2.84, "density_g_per_cm3": 6.86, "volume_Å3_per_atom": 20.13, "magnetic_order": "none", "dimensions_of_bonding": 3, "is_polar": false, "nearest_neighbours_Å": {"Zr–Co": 2.53}, "neighbours": {"Zr1": "2 Co at 2.53 and 2.59 Å (143° apart) and 12 Zr at 3.26 to 3.51 Å [1 more Co at 3.44 Å]", "Zr2": "3 Co (1 at 2.55, 1 at 2.57 and 1 at 3.22 Å, the nearest two 91° apart) and 11 Zr at 3.17 to 3.51 Å", "Co": "8 Zr (6 at 2.53 to 2.59 and 2 at 3.22 Å)"}, "shortest_distances_of_other_pairs_Å": {"Co–Co": 3.65}, "lowest_mixture_of_other_formulas": [{"formula": "ZrCo", "space_group": "Pm-3m", "share_of_atoms": 0.5, "formation_energy_eV_per_atom": -0.318, "structure_is_from": "the Materials Project"}, {"formula": "Zr", "share_of_atoms": 0.5}], "energy_above_that_mixture_meV_per_atom": 41}, "measured": ["Measured on CoZr3 (PuBr3 (BRe3) type, Cmcm): density 7.07 g/cm³.", "Measured on Zr3Co (Cmcm): volume 19.83 Å³/atom (diffraction)."], "notes_on_the_results": {"notes": ["Another structure of this formula, a measured one (COD 1524752) in space group Cmcm, lies 17 meV per atom below the crystal. That structure has a formation energy of −0.135 eV per atom and 19.9 Å³ per atom, and is listed with 8 atoms in its primitive cell. On its own mesh of k-points, that structure's gap is zero in r²SCAN.", "No lower state came from starting with parallel or opposed spins."]}, "run_times": {"relaxation_and_ground_state": ["The learned potential PET-OMat, first guess at the structure, which DFT may not use (16 atoms): 10 s on 4 vCPUs (Intel Xeon).", "r²SCAN single point, 3 runs (16 atoms): from 36 s (150 k-points, light settings) to 49 s (36 k-points, spin-polarised) on 4 vCPUs (Intel Xeon), summing to 2.0 min.", "r²SCAN single point, 9 runs: from 13 s (16 atoms, 294 k-points) to 82 s (32 atoms, 80 k-points, spin-polarised, light settings) on 16 vCPUs, summing to 5.5 min.", "r²SCAN relaxation (16 atoms, 120 k-points, 7 steps): 17 s on 16 vCPUs (Intel Xeon).", "r²SCAN single point with band energies (16 atoms, 150 k-points, bands at 143 k-points): 20 s on 16 vCPUs (Intel Xeon).", "Together these used 1.8 vCPU-hours."]}}